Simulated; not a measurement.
{"formula": "Co3Ga4", "space_group": "R-3m", "property": "shifts of the vibrations at Γ with pressure", "method": {"name": "harmonic modes at Γ, from force constants by displacements in r²SCAN, in cells with 2% less and more volume, with the shape and atoms relaxed, in the same magnetic order", "program": "The DFT code, with our own scripts for the modes and their slopes", "known_error": "In our only test on a metal, Sb, the slope was nearly twice the measured one, while in 14 insulators without moments, half of 62 measured slopes, all under 10 cm⁻¹ per GPa, were met within 0.4."}, "notes": ["A Grüneisen parameter is −d ln ν/d ln V, and a slope is that times the frequency over the bulk modulus, both at zero pressure and 0 K.", "In our tests, two codes' Grüneisen parameters differed by up to 0.15 for lines above 170 cm⁻¹, and mostly by up to 0.4 for those from 90 to 150, and none under 90 was compared. For a line near 90 cm⁻¹ that pressure softens fast, they were −5.9 and −4.4.", "In our tests on 20 non-magnetic metals in r²SCAN, 1.5 times the k-points along each axis changed the highest line's Grüneisen parameter by 3% or less in 18, and by 10 and 14% in the other two.", "The magnetic order lowers the symmetry, and so splits some lines. Their means are given.", "The k-points can move a metal's low modes far: in our tests a denser mesh raised one by half in one metal, and made a large imaginary one real in another.", "The remaining notes are on the crystal's structure and ground state.", "r²SCAN puts the magnetic metals Cr, Fe and Co too low in energy beside many of their compounds, so one that has been made can seem unstable, most of all where that element is among its competing phases."], "caution": "Some of these results are doubtful; see the notes after them.", "values": {"highest_mode_slope_cm-1_per_GPa": 4.0, "highest_mode_gruneisen_parameter": 2.13, "least_gruneisen_parameter_of_modes_from_50_cm-1": 1.6, "modes": [{"frequency_cm-1": 104, "symmetry": "Eg", "allowed_in": "Raman", "gruneisen_parameter": 1.6, "slope_cm-1_per_GPa": 1.2, "kinetic_energy_and_motion": "Ga 61%, Co 39%"}, {"frequency_cm-1": 141, "symmetry": "Eu", "allowed_in": "infrared", "gruneisen_parameter": 1.9, "slope_cm-1_per_GPa": 1.9, "kinetic_energy_and_motion": "Ga 75%, Co 25%"}, {"frequency_cm-1": 146, "symmetry": "A1g", "allowed_in": "Raman", "gruneisen_parameter": 2.9, "slope_cm-1_per_GPa": 3.0, "kinetic_energy_and_motion": "Ga 81%, Co 19%"}, {"frequency_cm-1": 172, "symmetry": "A2u", "allowed_in": "infrared", "gruneisen_parameter": 1.96, "slope_cm-1_per_GPa": 2.4, "kinetic_energy_and_motion": "Ga 76%, Co 24%"}, {"frequency_cm-1": 188, "symmetry": "Eg", "allowed_in": "Raman", "gruneisen_parameter": 1.87, "slope_cm-1_per_GPa": 2.5, "kinetic_energy_and_motion": "Ga 84%, Co 16%"}, {"frequency_cm-1": 213, "symmetry": "Eu", "allowed_in": "infrared", "gruneisen_parameter": 2.01, "slope_cm-1_per_GPa": 3.0, "kinetic_energy_and_motion": "Co 91%"}, {"frequency_cm-1": 215, "symmetry": "A1g", "allowed_in": "Raman", "gruneisen_parameter": 1.69, "slope_cm-1_per_GPa": 2.6, "kinetic_energy_and_motion": "Ga 94%"}, {"frequency_cm-1": 217, "symmetry": "A2u", "allowed_in": "infrared", "gruneisen_parameter": 2.03, "slope_cm-1_per_GPa": 3.1, "kinetic_energy_and_motion": "Co 81%, Ga 19%"}, {"frequency_cm-1": 248, "symmetry": "A2u", "allowed_in": "infrared", "gruneisen_parameter": 1.94, "slope_cm-1_per_GPa": 3.4, "kinetic_energy_and_motion": "Co 56%, Ga 44%"}, {"frequency_cm-1": 255, "symmetry": "A1g", "allowed_in": "Raman", "gruneisen_parameter": 1.81, "slope_cm-1_per_GPa": 3.3, "kinetic_energy_and_motion": "Co 75%, Ga 25%"}, {"frequency_cm-1": 259, "symmetry": "Eu", "allowed_in": "infrared", "gruneisen_parameter": 2.05, "slope_cm-1_per_GPa": 3.8, "kinetic_energy_and_motion": "Ga 54%, Co 46%"}, {"frequency_cm-1": 263, "symmetry": "Eg", "allowed_in": "Raman", "gruneisen_parameter": 2.13, "slope_cm-1_per_GPa": 4.0, "kinetic_energy_and_motion": "Ga 55%, Co 45%"}], "bulk_modulus_GPa": 141, "percent_change_of_axes_for_1_percent_of_volume": {"a": 0.32, "c": 0.37}}, "structure": {"cell": {"a": 4.016, "c": 19.319}, "sites": [["Co", "3a", 0, 0, 0], ["Co", "6c", 0, 0, 0.2544], ["Ga", "6c", 0, 0, 0.1292], ["Ga", "6c", 0, 0, 0.3811]], "relaxed_in": "r²SCAN", "starting_structure": "a calculated one from the Alexandria database"}, "ground_state": {"method": "r²SCAN", "program": "dft", "energy_above_hull_meV_per_atom": 34, "magnetic_order": "antiferromagnetic"}, "notes_on_the_results": {"notes": ["If it's really a metal, free electrons largely hide the infrared lines.", "A separate calculation of its harmonic spectrum, by frozen waves, found no imaginary mode at its own wavevectors.", "The remaining notes are on the crystal's structure and ground state.", "DFT often gives a metal weak moments that the real one lacks, so this one's may not be real.", "In its magnetic order, a distortion shifts atoms by up to 0.01 Å, which is averaged out in the structure that is given."]}, "run_times": {"this_property": ["r²SCAN relaxation in a fixed cell, 9 runs (14 atoms, 490 k-points, spin-polarised): from 42 s (2 steps) to 70 s (4 steps) on 16 vCPUs (AMD EPYC), summing to 8.6 min.", "r²SCAN finite-difference Γ-point phonons with their ground state, 3 runs (14 atoms, 490 k-points, spin-polarised): 53 min to 1.8 h each on 16 vCPUs, summing to 3.7 h.", "Together these used 61 vCPU-hours."]}}